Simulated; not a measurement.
{"defect": "a dangling bond on Ga, backed by three N", "passivant": "Br", "place": "0.7 Å into the GaN from interface 1, the Ga face, (0001), of GaN under SiO₂", "stack": "SiO₂ on the polar faces of GaN", "series": ["one dangling bond's passivants (at H155, a dangling bond on Ga, backed by three N) in a stack of SiO₂ on the polar faces of GaN, by the passivant"], "model": "The clean cell has 266 atoms and is 11.5 × 11.5 Å in the plane. It repeats 12 Å of GaN and 13 Å of amorphous SiO₂, with no vacuum. In the plane the GaN has r²SCAN's lattice constant (a = 3.184 Å). The film is one small, fully bonded network of about 2.3 g/cm³, which stands in for the glass. Interface 1 has 12 Ga–O bonds to the film. Interface 2 has seven N–Si and four N–Ga bonds to the film, with four Ga atoms in the film beside it. Both faces' bonding was chosen by counting electrons, to fill every bond and to offset the crystal's polarisation. The cell has one threefold Ga atom and three threefold O atoms. The cell is one of 48 networks that were annealed by switching bonds under a model of springs, with six H atoms on chosen sorts of site. The learned potential PET-MAD relaxed the lowest, and r²SCAN chose among eight for a low energy, a clean gap, a small field in the channel and a usual density. The cell was aged until 47 anneals and pushes with PET-MAD proposed nothing that r²SCAN put 0.01 eV lower. r²SCAN then relaxed its atoms and its period. A real interface has many local structures, and this is only one.", "method": "Plane-wave PAW DFT in our DFT code, with waves that fade out about a cutoff of 510 eV and end at 561, the one k-point (¼, ¼, ¼) and 0.01 eV of Gaussian smearing. The meta-GGA r²SCAN and the screened hybrid HSE06 each relaxed all the atoms, at a fixed lattice. The learned potential PET-MAD, which knows no charge, relaxed 12 starts of the bare defect and 44 with the passivant, and proposed their forms. Rough neutral single points, and then the relaxed states' orbitals, suggested which charges could be stable with the Fermi level between about -1.0 and 4.8 eV on HSE06's scale below. No charge past ±4 was tried, nor past ±2 in a cell that differs from the clean one only by an O atom or an added H. r²SCAN relaxed the likeliest forms, and any that were built by rule, with the charge +1, 0 or −1 when bare and +4, +3, +2, +1, 0, −1 or −2 with the passivant. In each charge that the passivated one held, it also relaxed any new form among the lowest two that another learned potential found from those forms and 32 or more distortions. For the passivated defect that search had two rounds, whose starts and forms are counted together, repeats included. The second had more and other distortions, and handed up to twice as many forms to r²SCAN. HSE06 relaxed the lowest of them, and further starts. Each charge's lowest state was then solved again with a free spin and a search for lower electronic states. A charge counts only if it stays at the defect, and its periodic images are removed by this study's own solution of Komsa and Pasquarello's model for layered dielectrics. The single points are only of the charges that HSE06 holds. So small a cell can't show a shallow level. A layer's band edges are calculated apart, in the same functional on a k-mesh, and lined up by the potential at its inner atoms. They are the bulk material's, and lack a thin layer's confinement, though a monolayer's are those of the lone sheet. A crystal's have r²SCAN's shift from spin–orbit coupling, which nothing else has, and a glass's lie in the tails of its bands. No energy has vibrations or temperature.", "known_errors": "Against 10 measured activation energies of H₂'s reaction with dangling bonds and of the H's loss, with zero-point terms, HSE06 was 0.35 eV off on average (16% of their size). That missed our marks, but beat predicting no change between like cases. The others' mean misses were: HISS 0.36 eV (17%), r²SCAN 0.39 eV (18%). At the Si and Ge of a channel, its barriers counted from H₂ in the gas were on average 0.33 eV too low (21%), and its energies to free an H atom 0.48 eV too high (18%). Some of the measured barriers count from H₂ dissolved in the oxide, which could move that first error by 0.1 eV (6%) either way. Those are all in Si, SiGe, SiC or SiO₂, and no other material's, passivant's or step's energy was checked. r²SCAN's anharmonic X–H stretches were on average 2.6% from 12 measured ones, some of them on free surfaces. That failed our check, as it did no better between like cases than predicting no change. Against 10 measured levels of dangling bonds at Si and SiC under SiO₂, HSE06 was 0.58 eV off on average (28% of the gap). That failed our check, as it did no better between like cases than predicting no change. On Si its +1/0 levels were on average 0.31 eV too low (28%), and its 0/−1 levels 0.13 eV too high (12%). On SiC those of a C adatom over a second-layer C, which may not be the measured centre, were 2.01 eV too high (62%). On the hollow site, which was tried afterwards, its +1/0 level was 0.43 eV too low (13%), and its 0/−1 level 0.92 eV too high (28%). Against 46 measured levels of main-group defects in bulk crystals, placed in the middle of such stacks' channels, HSE06 gave a value for 43, and was 0.13 eV off on average (7% of the gap). That missed our marks, but beat predicting no change between like cases. Against 24 measured levels of transition metals placed likewise, HSE06 was 0.18 eV off on average (13% of the gap). That passed our check. Against 9 measured levels in insulators, which are less surely assigned, HSE06 gave a value for 7, and was 0.54 eV off on average (8% of the insulator's calculated gap), mostly too low. That missed our marks, but beat predicting no change between like cases. Against 36 measured valence offsets at insulators, HSE06 was 0.73 eV off on average (36% of their size), mostly too low. That missed our marks, but beat predicting no change between like cases. HSE06's isotropic hyperfine couplings were a median of 22% from 9 measured ones. That missed our marks, but beat predicting no change between like cases. This stack's HSE06 barrier for holes from GaN into amorphous SiO₂, at its (0001) face, is 1.16 eV (53%) under the median of 4 laboratories' measurements, which span 1.4 eV. This stack's HSE06 barrier for holes from GaN into amorphous SiO₂, at its (000-1) face, is 1.60 eV (60%) under the median of 2 laboratories' measurements, which span 1.1 eV. This stack's HSE06 barrier for electrons from GaN into amorphous SiO₂, at its (0001) face, is 0.31 eV (11%) over one laboratory's measurement. This stack's HSE06 barrier for electrons from GaN into amorphous SiO₂, at its (000-1) face, is 1.10 eV (52%) over one laboratory's measurement. A 4×4 k-mesh moved r²SCAN's formation energies of seven defects by up to 0.03 eV (about 1%) in a stack on Si that is 12 Å wide, and a Si vacancy's by 0.18 eV (about 5%) in one of 11 Å. The search for forms had one round unless the method says two, and it can miss a lower one, above all in a glass. After one round, a harder search put some charge over 0.1 eV lower in r²SCAN in 18 of 70 random defects, by 0.55 eV on average (19% of those formation energies) and up to 1.3. After two, a third round did so in 8 of 50 others, by 0.47 eV on average (23% of those formation energies) and up to 1.0. A state with fewer than two unpaired electrons had our DFT code's light search for lower electronic states, and its standard one lowered none of 180 such states. In 139 defects, VASP's r²SCAN levels on the same structures differed by 0.02 eV on average (0.8% of the first layer's HSE06 gap). In 73 cases drawn at random, a wider search from another seed found a passivated form over 0.1 eV lower in r²SCAN for 21, by up to 3.44 eV (74% of its binding energy). In 69 cases, VASP's r²SCAN binding energy on the same structures differed by 0.03 eV on average (0.5%).", "notes": ["The stack was built round an H atom at this site, so a larger passivant may have less room than one that was there as the insulator grew.", "In each charge the search preferred forms in which the passivant stays as a cap on that atom. One with other bonds can be lower.", "In HSE06 the passivant isn't only a cap, as it also bonds to other atoms: in charge +2, Ga149, O152 and O154; in charge +1, Ga149. Such a charge's energies aren't those of one bond.", "In HSE06's charge 0 the passivant has left the defect's own atoms, and bonds to Ga142 and Ga149.", "In HSE06's charge −1 the passivant has left the defect's own atoms, and bonds to Ga142 and Ga149.", "In HSE06's charge −2 the passivant has left the defect's own atoms, and bonds to Ga149.", "Where a charge has rebonded, that goes into its binding and reaction energies too.", "At a level outside the gap of GaN, one of the two charges would in time give its carrier to those bands. It stays at the defect here, since this thin cell's gap is wider or its own atoms hold it.", "With the passivant: In HSE06's charge 0, −1 and −2 every held start rebonded, so that the defect left the site at which it was made, or spread into the glass. A level to a charge that stayed includes that rearrangement, which needn't be undone when the carrier returns.", "With the passivant: In r²SCAN charge +1 lies 0.12 eV lower, by its relaxation alone, once the defect has moved to a site nearby, which isn't counted here.", "With the passivant: The defect may have further levels in its own layer's wider gap, since a charge whose orbital lies in the bands of GaN can't be kept on it here.", "With the passivant: In charge −2 it lies 0.5 Å into the amorphous SiO₂ from interface 1, the Ga face, (0001), of GaN under SiO₂."], "conventions": "Edges, levels and orbitals count from each functional's own valence edge of GaN, where that layer comes nearest to the bare defect. A built-in field makes that edge vary with depth, which moves any energy that changes the charge. A binding energy is what it takes to remove the passivant, and a reaction energy is negative where passivation gives energy off. An energy at an edge or at mid-gap has the Fermi level there in GaN, and each defect in its lowest held charge. Atoms keep their numbers in the clean stack, added ones follow those, and z runs across the layers. Each near atom is at its periodic image nearest the defect, so a bond may cross the cell's edge. An IAO charge is an atom's charge in our DFT code's intrinsic atomic orbitals.", "band_edges_eV": {"HSE06": {"GaN": {"valence": 0.0, "conduction": 3.21}, "amorphous SiO₂": {"valence": -1.03, "conduction": 6.44}}, "HISS": {"GaN": {"valence": 0.0, "conduction": 4.06}, "amorphous SiO₂": {"valence": -1.33, "conduction": 7.21}}, "TASK": {"GaN": {"valence": 0.0, "conduction": 3.11}, "amorphous SiO₂": {"valence": -0.91, "conduction": 7.58}}, "r²SCAN": {"GaN": {"valence": 0.0, "conduction": 2.36}, "amorphous SiO₂": {"valence": -0.76, "conduction": 5.6}}, "G₀W₀ from HSE06, in the bulk crystal, on HSE06's scale, with no like correction to the defect's levels": {"known_error": "G₀W₀'s edges aren't shown to be better than the hybrids'. It has no vertex terms or vibrations, its gap of Si is 1.41 eV, or 26% over the 1.12 measured at room temperature, and a start from r²SCAN made seven crystals' gaps 6 to 15% narrower.", "GaN": {"valence": -0.8, "conduction": 3.11}}}, "binding_energy_eV": {"against a free Br atom": {"with both in charge +1": {"HSE06": 0.46, "HISS": 0.4, "r²SCAN": 0.87}, "with both in charge 0": {"HSE06": 2.98, "HISS": 3.04, "r²SCAN": 3.2}, "with both in charge −1": {"HSE06": 3.14, "HISS": 3.33, "r²SCAN": 3.38}, "at the valence edge": {"HSE06": 1.17, "HISS": 1.46, "r²SCAN": 0.9}, "at mid-gap": {"HSE06": 1.59, "HISS": 1.58, "r²SCAN": 2.07}, "at the conduction edge": {"HSE06": 2.98, "HISS": 3.04, "r²SCAN": 3.2}}}, "reaction_energy_at_mid-gap_eV": {"exchanging atoms with Br₂ molecules": {"HSE06": -0.45, "HISS": -0.52, "r²SCAN": -0.92}, "from HBr, giving off 1/2 H₂": {"HSE06": 0.1, "HISS": 0.04, "r²SCAN": -0.39}}, "effect on the gap of GaN": {"bare, it has a deep level in the gap; with the passivant, it has a deep level in the gap, with a charge that has rebonded": ["HSE06", "HISS", "TASK", "r²SCAN"]}, "lowest_held_charges_as_the_Fermi_level_rises_through_that_gap": {"bare": {"HSE06": ["+1", "0"], "HISS": ["+1", "0"], "TASK": ["+1", "0"], "r²SCAN": ["+1", "0"]}, "passivated": {"HSE06": ["+2", "0"], "HISS": ["+2", "0"], "TASK": ["0", "−1"], "r²SCAN": ["+2", "0"]}}, "charge_transition_levels_eV": {"bare": {"+1/0": {"HSE06": 3.0, "HISS": 3.48, "TASK": 2.44, "r²SCAN": 2.31}, "0/−1": {"HSE06": 3.76, "HISS": 4.41, "TASK": 3.53, "r²SCAN": 3.07}}, "passivated": {"+2/+1, which are never the lowest together in HSE06": {"HSE06": 0.72, "HISS": 1.06, "TASK": -0.07, "r²SCAN": 0.03}, "+2/0": {"HSE06": 0.6, "HISS": 0.95, "TASK": -0.19, "r²SCAN": 0.01}, "+1/0, which are never the lowest together in HSE06": {"HSE06": 0.48, "HISS": 0.84, "TASK": -0.31, "r²SCAN": -0.02}, "0/−1": {"HSE06": 3.6, "HISS": 4.12, "TASK": 3.01, "r²SCAN": 2.9}, "−1/−2": {"HSE06": 4.28, "HISS": 4.81, "TASK": 3.97}}}, "agreement_of_the_functionals": {"spread_of_the_binding_energy_at_mid-gap": "0.49 eV, or 31% of HSE06's binding energy", "all_give_the_reaction_with_the_elements_one_sign": true}, "bare_at_mid-gap_in_HSE06": [{"charge": "+1", "net_spin_moment_mu_B": 0, "atoms": [{"atom": "Ga141", "bonds_angstrom": {"N125": 1.851, "N123": 1.861, "N126": 1.874}, "bond_angles_degrees": [115.2, 116.8, 118.6], "iao_charge": 0.98, "iao_charge_in_the_clean_stack": 0.65}], "largest_move_of_a_host_atom_angstrom": {"within 5 Å": 0.41, "beyond": 0.13}, "included_correction_for_periodic_images_eV": 0.12}], "passivated_in_HSE06": [{"charge": "+2", "net_spin_moment_mu_B": 0, "atoms": [{"atom": "Br267", "bonds_angstrom": {"O154": 2.026, "O152": 2.089, "Ga141": 2.696, "Ga149": 2.811}, "bond_angles_degrees": [69.4, 75.6, 85.9, 87.3, 98.5, 172.2], "iao_charge": 0.65}, {"atom": "Ga141", "bonds_angstrom": {"N125": 1.868, "N123": 1.902, "N126": 1.903, "Br267": 2.696}, "bond_angles_degrees": [78.8, 97.5, 114.5, 115.0, 116.9, 129.6], "iao_charge": 0.86, "iao_charge_in_the_clean_stack": 0.65}, {"atom": "Ga136", "bonds_angstrom": {"N129": 1.866, "N122": 1.898, "N121": 1.905}, "bond_angles_degrees": [113.7, 117.0, 120.3], "iao_charge": 0.98, "iao_charge_in_the_clean_stack": 0.96}, {"atom": "O153", "bonds_angstrom": {"Si185": 1.639, "Ga150": 1.846}, "bond_angles_degrees": [113.5], "iao_charge": -0.86, "iao_charge_in_the_clean_stack": -0.81}, {"atom": "Ga149", "bonds_angstrom": {"N133": 1.882, "N135": 1.885, "N123": 1.901, "Br267": 2.811}, "bond_angles_degrees": [75.7, 94.8, 114.0, 115.8, 119.6, 128.7], "iao_charge": 0.89, "iao_charge_in_the_clean_stack": 0.98}, {"atom": "O152", "bonds_angstrom": {"Si201": 1.684, "Ga148": 1.956, "Br267": 2.089}, "bond_angles_degrees": [113.3, 119.1, 119.1], "iao_charge": -0.79, "iao_charge_in_the_clean_stack": -0.81}], "new_bonds_angstrom": {"Ga141–Br267": 2.7, "Ga149–Br267": 2.81, "O152–Br267": 2.09, "O154–Br267": 2.03}, "broken_bonds_angstrom": {"Ga136–O153": 2.92, "Ga149–O152": 3.06}, "largest_move_of_a_host_atom_angstrom": {"within 5 Å": 0.7, "beyond": 0.35}, "localised_orbitals": [{"eV": 2.46, "spin": "both", "filling": 0.0, "share_on_the_near_atoms": 0.85, "largest_shares": {"Br267": 0.39, "O154": 0.19, "O152": 0.15}}, {"eV": 4.09, "spin": "both", "filling": 0.0, "share_on_the_near_atoms": 0.44, "largest_shares": {"Ga141": 0.17, "Br267": 0.07, "N125": 0.05, "N126": 0.03}}], "included_correction_for_periodic_images_eV": 0.46}, {"charge": "+1", "net_spin_moment_mu_B": 1, "atoms": [{"atom": "Br267", "bonds_angstrom": {"Ga141": 2.589, "Ga149": 2.7}, "bond_angles_degrees": [70.5], "iao_charge": 0.31}, {"atom": "Ga141", "bonds_angstrom": {"N125": 1.891, "N123": 1.911, "N126": 1.919, "Br267": 2.589}, "bond_angles_degrees": [82.3, 100.1, 111.1, 112.1, 115.4, 133.3], "iao_charge": 0.84, "iao_charge_in_the_clean_stack": 0.65}, {"atom": "Ga149", "bonds_angstrom": {"N123": 1.908, "N133": 1.909, "N135": 1.912, "Br267": 2.7}, "bond_angles_degrees": [79.4, 96.2, 113.1, 114.0, 116.3, 132.8], "iao_charge": 0.87, "iao_charge_in_the_clean_stack": 0.98}, {"atom": "O152", "bonds_angstrom": {"Si201": 1.632, "Ga148": 1.843}, "bond_angles_degrees": [127.3], "iao_charge": -0.82, "iao_charge_in_the_clean_stack": -0.81}], "new_bonds_angstrom": {"Ga141–Br267": 2.59, "Ga149–Br267": 2.7}, "broken_bonds_angstrom": {"Ga149–O152": 3.18}, "largest_move_of_a_host_atom_angstrom": {"within 5 Å": 0.91, "beyond": 0.31}, "hirshfeld_spins": {"Br267": 0.53, "O154": 0.21, "O152": 0.19}, "hyperfine_couplings_MHz": [{"atom": "Br267", "isotope": "Br-79", "isotropic": 60.9, "principal_values": [-499.2, -489.2, 1171.1]}, {"atom": "O152", "isotope": "O-17", "isotropic": -96.8, "principal_values": [-164.4, -63.2, -62.7]}, {"atom": "O154", "isotope": "O-17", "isotropic": -70.3, "principal_values": [-146.5, -32.3, -32.2]}, {"atom": "Ga148", "isotope": "Ga-69", "isotropic": -21.9, "principal_values": [-24.2, -23.1, -18.6]}], "localised_orbitals": [{"eV": 1.51, "spin": "down", "filling": 0.0, "share_on_the_near_atoms": 0.93, "largest_shares": {"Br267": 0.5, "O154": 0.2, "O152": 0.18}}, {"eV": 4.68, "spin": "up", "filling": 0.0, "share_on_the_near_atoms": 0.42, "largest_shares": {"Ga141": 0.17, "Ga144": 0.1, "Br267": 0.07, "N125": 0.05}}, {"eV": 4.7, "spin": "down", "filling": 0.0, "share_on_the_near_atoms": 0.47, "largest_shares": {"Ga141": 0.18, "Ga144": 0.09, "Br267": 0.08, "N125": 0.06}}], "included_correction_for_periodic_images_eV": 0.11}, {"charge": "0", "net_spin_moment_mu_B": 0, "atoms": [{"atom": "Br267", "bonds_angstrom": {"Ga149": 2.402, "Ga142": 2.65}, "bond_angles_degrees": [76.1], "iao_charge": -0.02}, {"atom": "Ga141", "bonds_angstrom": {"N123": 1.872, "N126": 1.875, "N125": 1.876}, "bond_angles_degrees": [114.6, 115.4, 118.2], "iao_charge": 0.95, "iao_charge_in_the_clean_stack": 0.65}, {"atom": "Ga149", "bonds_angstrom": {"N133": 1.935, "N123": 1.942, "N135": 1.947, "Br267": 2.402}, "bond_angles_degrees": [86.2, 101.6, 109.5, 111.3, 113.8, 132.1], "iao_charge": 0.8, "iao_charge_in_the_clean_stack": 0.98}, {"atom": "O152", "bonds_angstrom": {"Si201": 1.604, "Ga148": 1.805}, "bond_angles_degrees": [122.3], "iao_charge": -0.88, "iao_charge_in_the_clean_stack": -0.81}], "new_bonds_angstrom": {"Ga142–Br267": 2.65, "Ga144–O154": 2.06, "Ga149–Br267": 2.4}, "broken_bonds_angstrom": {"Ga149–O152": 3.26}, "largest_move_of_a_host_atom_angstrom": {"within 5 Å": 1.13, "beyond": 0.36}, "localised_orbitals": [{"eV": 4.67, "spin": "both", "filling": 0.0, "share_on_the_near_atoms": 0.45, "largest_shares": {"Ga141": 0.22, "Ga137": 0.12, "N125": 0.05, "N121": 0.04}}], "included_correction_for_periodic_images_eV": 0.0, "near_atoms_angstrom": {"Br267": [-0.97, 0.73, 1.14], "Ga141": [0.97, -0.73, -1.14], "N123": [-0.77, -1.23, -1.6], "Ga149": [-2.02, 0.1, -0.93], "N126": [1.44, 1.03, -1.56], "Ga142": [0.22, 2.27, -0.66], "O154": [1.73, 2.08, 0.73], "O152": [-1.11, -2.49, 0.83], "N135": [-1.55, 1.89, -1.55], "Ga148": [-1.21, -3.01, -0.9], "N125": [2.34, -1.99, -1.38], "Ga144": [3.09, 1.65, -0.76], "Ga108": [-0.76, -1.23, -3.53], "O260": [-2.38, -1.16, 2.78], "Si201": [-2.39, -2.46, 1.79], "Ga111": [1.48, 1.08, -3.49], "O223": [0.77, 1.84, 3.44], "N133": [-3.83, -0.43, -1.36], "N96": [1.05, -0.73, -4.08], "Ga138": [1.85, -3.8, -0.73], "Ga110": [2.38, -2.0, -3.38]}}, {"charge": "−1", "net_spin_moment_mu_B": 1, "atoms": [{"atom": "Br267", "bonds_angstrom": {"Ga149": 2.397, "Ga142": 2.694}, "bond_angles_degrees": [74.3], "iao_charge": -0.04}, {"atom": "Ga141", "bonds_angstrom": {"N125": 1.982, "N123": 1.995, "N126": 2.002}, "bond_angles_degrees": [102.2, 105.9, 107.9], "iao_charge": 0.59, "iao_charge_in_the_clean_stack": 0.65}, {"atom": "Ga137", "bonds_angstrom": {"N124": 1.883, "N132": 1.906, "N121": 1.942}, "bond_angles_degrees": [108.9, 112.6, 117.8], "iao_charge": 0.98, "iao_charge_in_the_clean_stack": 0.98}, {"atom": "O151", "bonds_angstrom": {"Si191": 1.626, "Ga140": 1.917}, "bond_angles_degrees": [130.8], "iao_charge": -0.84, "iao_charge_in_the_clean_stack": -0.81}, {"atom": "Ga149", "bonds_angstrom": {"N123": 1.926, "N133": 1.951, "N135": 1.959, "Br267": 2.397}, "bond_angles_degrees": [84.8, 107.8, 110.8, 111.2, 112.4, 127.1], "iao_charge": 0.78, "iao_charge_in_the_clean_stack": 0.98}, {"atom": "O152", "bonds_angstrom": {"Si201": 1.596, "Ga148": 1.809}, "bond_angles_degrees": [123.8], "iao_charge": -0.87, "iao_charge_in_the_clean_stack": -0.81}], "new_bonds_angstrom": {"Ga142–Br267": 2.69, "Ga144–O154": 2.1, "Ga149–Br267": 2.4}, "broken_bonds_angstrom": {"Ga137–O151": 2.44, "Ga149–O152": 3.27}, "largest_move_of_a_host_atom_angstrom": {"within 5 Å": 1.1, "beyond": 0.47}, "hirshfeld_spins": {"Ga141": 0.51, "N125": 0.08}, "hyperfine_couplings_MHz": [{"atom": "Ga141", "isotope": "Ga-69", "isotropic": 3641.0, "principal_values": [3540.7, 3544.1, 3838.0]}, {"atom": "Br267", "isotope": "Br-79", "isotropic": 73.4, "principal_values": [49.8, 51.2, 119.2]}, {"atom": "Ga110", "isotope": "Ga-69", "isotropic": 97.2, "principal_values": [92.0, 92.3, 107.2]}, {"atom": "N125", "isotope": "N-14", "isotropic": 44.6, "principal_values": [40.6, 40.7, 52.4]}], "localised_orbitals": [{"eV": 0.17, "spin": "up", "filling": 1.0, "share_on_the_near_atoms": 0.5, "largest_shares": {"Br267": 0.27, "N135": 0.11}}, {"eV": 0.18, "spin": "down", "filling": 1.0, "share_on_the_near_atoms": 0.52, "largest_shares": {"Br267": 0.27, "N135": 0.11}}, {"eV": 2.99, "spin": "up", "filling": 1.0, "share_on_the_near_atoms": 0.86, "largest_shares": {"Ga141": 0.49, "N125": 0.09}}], "included_correction_for_periodic_images_eV": 0.11}, {"charge": "−2", "net_spin_moment_mu_B": 0, "atoms": [{"atom": "Br267", "bonds_angstrom": {"Ga149": 2.307}, "iao_charge": -0.13}, {"atom": "Ga141", "bonds_angstrom": {"N125": 2.165, "N123": 2.187, "N126": 2.255}, "bond_angles_degrees": [93.9, 94.5, 96.8], "iao_charge": 0.32, "iao_charge_in_the_clean_stack": 0.65}, {"atom": "Ga149", "bonds_angstrom": {"N123": 1.901, "N133": 1.976, "N135": 1.985, "Br267": 2.307}, "bond_angles_degrees": [89.4, 109.4, 109.5, 109.6, 113.0, 124.5], "iao_charge": 0.73, "iao_charge_in_the_clean_stack": 0.98}, {"atom": "O152", "bonds_angstrom": {"Si201": 1.592, "Ga148": 1.811}, "bond_angles_degrees": [125.5], "iao_charge": -0.87, "iao_charge_in_the_clean_stack": -0.81}], "new_bonds_angstrom": {"Ga149–Br267": 2.31}, "broken_bonds_angstrom": {"Ga149–O152": 3.34}, "largest_move_of_a_host_atom_angstrom": {"within 5 Å": 1.11, "beyond": 0.58}, "localised_orbitals": [{"eV": 0.89, "spin": "both", "filling": 1.0, "share_on_the_near_atoms": 0.75, "largest_shares": {"Br267": 0.42, "N125": 0.08}}, {"eV": 0.96, "spin": "both", "filling": 1.0, "share_on_the_near_atoms": 0.61, "largest_shares": {"Br267": 0.21, "N125": 0.13, "N123": 0.08, "N133": 0.05}}, {"eV": 1.24, "spin": "both", "filling": 1.0, "share_on_the_near_atoms": 0.89, "largest_shares": {"Br267": 0.62}}, {"eV": 3.69, "spin": "both", "filling": 1.0, "share_on_the_near_atoms": 0.81, "largest_shares": {"Ga141": 0.47, "N125": 0.09}}], "included_correction_for_periodic_images_eV": 0.49}], "higher_forms_with_the_passivant": {"charge +2": {"r²SCAN": [{"eV_higher": 0.22, "net_spin_moment_mu_B": 0, "new_bonds_angstrom": {"Ga141–Br267": 2.65, "O152–Br267": 1.97, "O219–Br267": 2.23}, "broken_bonds_angstrom": {"Ga149–O152": 3.01}}]}, "charge +1": {"r²SCAN": [{"eV_higher": 0.82, "net_spin_moment_mu_B": 1, "new_bonds_angstrom": {"Ga141–Br267": 2.56, "Ga142–O153": 2.01, "Ga149–Br267": 2.48}, "broken_bonds_angstrom": {"N126–Ga142": 2.8, "Ga136–O153": 2.78, "Ga149–O152": 3.41}}]}}, "charges_tried_and_not_held_with_the_passivant": {"r²SCAN": {"+4": "a hole lay in the stack's own filled states, wholly or in part", "+3": "the charge or a change of bonds went elsewhere in the stack", "−2": "an electron lay in the stack's own empty states, wholly or in part"}}, "run_times": ["r²SCAN relaxation in our DFT code, 6 runs (265 to 266 atoms): 59 to 229 s each on 16 vCPUs (AMD EPYC).", "search of the defect's forms with the learned potential PET-MAD, 3 runs (265 to 266 atoms): 240 to 325 s each on 16 vCPUs (AMD EPYC).", "r²SCAN single point with a search for lower states in our DFT code, 4 runs (265 to 266 atoms): 127 to 326 s each on 16 vCPUs (AMD EPYC).", "r²SCAN rough single points on the proposed forms in our DFT code, 3 runs (265 to 266 atoms): 29 to 136 s each on 16 vCPUs (AMD EPYC, Intel Xeon 6975P-C).", "HSE06 relaxation in our DFT code (266 atoms): 371 s on 16 vCPUs (AMD EPYC).", "HSE06 single point with a search for lower states in our DFT code, 4 runs (265 to 266 atoms): 37 to 43 s each on one H200.", "HSE06 relaxation in our DFT code, 3 runs (265 atoms): 15 to 24 s each on one H200.", "HISS single point with a search for lower states in our DFT code, 4 runs (265 to 266 atoms): 54 to 93 s each on one H200.", "TASK single point with a search for lower states in our DFT code, 4 runs (265 to 266 atoms): 142 to 453 s each on 16 vCPUs (AMD EPYC).", "r²SCAN relaxation in our DFT code, 22 runs (266 atoms): 13 to 46 s each on one H100.", "relaxations with a learned potential, and not DFT, 9 runs (266 atoms): 8 to 15 s each on one shared H100.", "r²SCAN single point with a search for lower states in our DFT code, 5 runs (266 atoms): 13 to 32 s each on one H100.", "HSE06 relaxation in our DFT code, 5 runs (266 atoms): 18 to 32 s each on one H100.", "HSE06 single point with a search for lower states in our DFT code, 5 runs (266 atoms): 40 to 47 s each on one H100.", "HISS single point with a search for lower states in our DFT code, 5 runs (266 atoms): 55 to 97 s each on one H100.", "TASK single point with a search for lower states in our DFT code, 5 runs (266 atoms): 14 to 18 s each on one H100."]}